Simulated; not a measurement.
{"formula": "C26H38N2", "space_group": "P-1", "property": "Bader charges", "method": {"name": "r²SCAN+rVV10, with Bader's analysis of the density", "program": "our DFT code", "known_error": "In our tests on over 100 crystals, our DFT code's and VASP's mean charges of an element differed by 0.01 e in the median, and by about 0.3 e at most, in perchlorates, where our DFT code's match a calculation with all the electrons."}, "notes": ["Sites are numbered by element in the order of the structure's list, and are given only where an element's atoms differ by 0.05 e or more.", "A Bader charge is not an oxidation state: in a salt it's usually smaller, and in an alloy it also counts how the atoms share the space.", "Our own script averages the atoms' charges, and gives any maximum of the density on a bond between two like atoms of a non-metal or metalloid to those atoms.", "The remaining notes are on the crystal's structure and ground state.", "In a crystal of molecules, the gap in r²SCAN+rVV10 was typically 35 to 45% narrower than by G₀W₀ in our tests."], "structure": {"cell": {"a": 6.066, "b": 9.256, "c": 10.55, "alpha": 113.83, "beta": 93.34, "gamma": 96.09}, "sites": [["C", "2i", 0.0154, 0.1247, 0.2237], ["C", "2i", 0.0442, 0.5942, 0.7184], ["C", "2i", 0.1288, 0.2906, 0.245], ["C", "2i", 0.1555, 0.3454, 0.026], ["C", "2i", 0.235, 0.2793, 0.1143], ["C", "2i", 0.2636, 0.3386, 0.9112], ["C", "2i", 0.294, 0.898, 0.4565], ["C", "2i", 0.31, 0.3516, 0.3696], ["C", "2i", 0.323, 0.0622, 0.5758], ["C", "2i", 0.422, 0.2006, 0.0797], ["C", "2i", 0.421, 0.737, 0.239], ["C", "2i", 0.4538, 0.265, 0.8803], ["C", "2i", 0.4706, 0.8061, 0.0346], ["H", "2i", 0.0316, 0.5271, 0.3026], ["H", "2i", 0.0088, 0.4049, 0.047], ["H", "2i", 0.07, 0.8649, 0.6852], ["H", "2i", 0.1079, 0.9277, 0.8683], ["H", "2i", 0.1135, 0.5909, 0.6241], ["H", "2i", 0.1375, 0.0427, 0.2126], ["H", "2i", 0.124, 0.8685, 0.4039], ["H", "2i", 0.183, 0.6306, 0.8003], ["H", "2i", 0.202, 0.3944, 0.8459], ["H", "2i", 0.2094, 0.0638, 0.6527], ["H", "2i", 0.2344, 0.362, 0.464], ["H", "2i", 0.2424, 0.7037, 0.203], ["H", "2i", 0.2806, 0.1497, 0.5347], ["H", "2i", 0.3192, 0.8082, 0.4985], ["H", "2i", 0.3226, 0.8645, 0.0568], ["H", "2i", 0.395, 0.4692, 0.387], ["H", "2i", 0.4348, 0.2712, 0.355], ["H", "2i", 0.4878, 0.1457, 0.1444], ["H", "2i", 0.4718, 0.6457, 0.2731], ["N", "2i", 0.4495, 0.8941, 0.3555]], "relaxed_in": "r²SCAN+rVV10", "starting_structure": "a measured one from the Crystallography Open Database"}, "values": {"mean_charges_e": {"C": 0.07, "H": 0.01, "N": -1.07}, "charges_of_unlike_sites_e": {"C1": -0.03, "C2": -0.03, "C3": 0.1, "C4": -0.05, "C5": -0.03, "C6": -0.05, "C7": 0.36, "C8": -0.02, "C9": 0.35, "C10": -0.06, "C11": 0.36, "C12": -0.01, "C13": -0.05, "H1": -0.01, "H2": 0.04, "H3": 0.0, "H4": 0.02, "H5": 0.0, "H6": 0.01, "H7": 0.01, "H8": 0.02, "H9": 0.03, "H10": 0.02, "H11": 0.0, "H12": 0.02, "H13": -0.01, "H14": -0.01, "H15": 0.04, "H16": 0.0, "H17": 0.01, "H18": 0.04, "H19": -0.01}, "mean_basin_volumes_Å3": {"C": 9.3, "H": 7.0, "N": 12.1}}, "ground_state": {"method": "r²SCAN+rVV10", "program": "our DFT code", "energy_above_hull_meV_per_atom": 104, "magnetic_order": "none"}, "notes_on_the_results": {"notes": ["The remaining notes are on the crystal's structure and ground state.", "Its volume ends 6% smaller than in the measured structure from which it began. The calculation leaves out thermal and zero-point expansion."]}, "run_times": {"this_property": ["Our DFT code, r²SCAN+rVV10 single point with Bader charges (66 atoms, 84 k-points): 29 s on 16 vCPUs (Intel Xeon)."]}}